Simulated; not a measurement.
{"formula": "Cs2MgBr4", "space_group": "P2_1/m", "property": "relaxed structure and formation energy", "method": {"name": "r²SCAN+rVV10", "program": "dft"}, "notes": ["The hull is built from a list of measured and predicted phases of these elements, in the same method. Most of those were relaxed by a learned potential and then loosely by DFT, which in a few left the potential's cell as it was.", "A label such as Cs1 counts that element's sites, in the structure's order.", "The formation energy is relative to bcc Cs, hcp Mg and solid Br₂.", "The gap of a halide in r²SCAN+rVV10 is typically 25 to 35% too narrow, by our tests."], "values": {"formation_energy_eV_per_atom": -1.921, "energy_above_hull_meV_per_atom": 30, "cohesive_energy_eV_per_atom": 3.25, "band_gap_eV": 4.81, "gap_is_direct": true, "least_direct_gap_eV": 4.81, "density_g_per_cm3": 3.78, "volume_Å3_per_atom": 38.23, "magnetic_order": "none", "dimensions_of_bonding": 3, "is_polar": false, "nearest_neighbours_Å": {"Mg–Br": 2.47, "Cs–Br": 3.53}, "neighbours": {"Cs1": "8 Br at 3.61 to 3.86 Å [2 more Br at 4.62 Å]", "Cs2": "9 Br at 3.53 to 3.97 Å and 1 Mg at 3.94 Å", "Mg": "4 Br (3 at 2.47 and 1 at 2.52 Å) [MgBr₄ tetrahedron, angles 106 to 112°]", "Br1": "1 Mg at 2.52 Å and 5 Cs at 3.63 to 3.97 Å", "Br2": "1 Mg at 2.47 Å and 4 Cs (1 at 3.53, 1 at 3.61 and 2 at 3.86 Å)", "Br3": "1 Mg at 2.47 Å and 4 Cs at 3.63 to 3.82 Å"}, "lowest_mixture_of_other_formulas": [{"formula": "CsMgBr3", "space_group": "P6_3/mmc", "share_of_atoms": 0.714, "formation_energy_eV_per_atom": -1.908, "structure_is_from": "the Materials Project"}, {"formula": "CsBr", "space_group": "Pm-3m", "share_of_atoms": 0.286, "formation_energy_eV_per_atom": -2.06, "structure_is_from": "the Materials Project"}], "energy_above_that_mixture_meV_per_atom": 30}, "structure": {"cell": {"a": 7.271, "b": 7.629, "c": 10.323, "beta": 110.8}, "sites": [["Cs", "2e", 0.1598, 0.25, 0.3997], ["Cs", "2e", 0.3096, 0.25, 0.9723], ["Mg", "2e", 0.6784, 0.25, 0.7699], ["Br", "2e", 0.8449, 0.25, 0.0301], ["Br", "2e", 0.9171, 0.25, 0.6496], ["Br", "4f", 0.4589, 0.5081, 0.7085]], "relaxed_in": "r²SCAN+rVV10", "before_relaxation": {"source": "a calculated one from the Alexandria database", "space_group": "P2_1/m", "cell": {"a": 7.934, "b": 7.747, "c": 10.45, "beta": 108.9}, "sites": [["Cs", "2e", 0.1987, 0.25, 0.4224], ["Cs", "2e", 0.2932, 0.25, 0.9587], ["Mg", "2e", 0.7115, 0.25, 0.7875], ["Br", "2e", 0.8639, 0.25, 0.0387], ["Br", "2e", 0.917, 0.25, 0.6486], ["Br", "4f", 0.4994, 0.5012, 0.7251]]}}, "notes_on_the_results": {"notes": ["DFT reaches this structure both by itself and after a learned potential has taken the relaxation's first steps. No distortion of lower symmetry was looked for, except any that an order of spins or orbitals brings, so the crystal may be unstable against one.", "Another structure of this formula, one built by analogy with a form of Cs₂CaBr₄, in space group I4/mmm, lies 16 meV per atom below the crystal. That structure has a formation energy of −1.936 eV per atom and 36.3 Å³ per atom, and is listed with 7 atoms in its primitive cell. On its own mesh of k-points, that structure's gap is 4.5 eV in r²SCAN+rVV10.", "No moments survive from a start with parallel spins.", "The band gap is direct, at Γ."], "on_the_method": {"known_error": "On compounds with a large volume per atom in our tests, it missed measured formation enthalpies by 0.06 eV per atom and volumes by 1.7% on average. Its competing phases and elements may have used any of our builds. Put on one zero, their energies agreed within 0.13 meV per atom in nine of ten, but about one magnetic run in fifty ended in another state."}}, "run_times": {"relaxation_and_ground_state": ["The learned potential PET-MAD, first guess at the structure, which DFT may not use (14 atoms): 11 s on 4 vCPUs (AMD EPYC).", "r²SCAN+rVV10 single point, 2 runs (14 atoms, 3×3×3 k-mesh, spin-polarised): 11 to 16 s each on 16 vCPUs (Intel Xeon).", "r²SCAN+rVV10 relaxation, 4 runs (14 atoms): from 6 s (12 k-points, 2 steps) to 13 s (72 k-points, 2 steps) on 16 vCPUs, summing to 38 s.", "r²SCAN+rVV10 single point with band energies (14 atoms, 24 k-points, bands at 55 k-points): 13 s on 16 vCPUs (Intel Xeon).", "r²SCAN+rVV10 single point with band energies (14 atoms, 24 k-points, bands at 5 k-points): 17 s on 4 vCPUs (Intel Xeon).", "Together these used 23 vCPU-minutes."]}}